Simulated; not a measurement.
{"formula": "K3NbBr2Cl6", "space_group": "C2/m", "property": "refractive index and optical absorption", "method": {"name": "r²SCAN+rVV10 by independent particles, moved to HSE06's gap, without excitons, local fields, phonons or spin–orbit coupling", "program": "dft", "known_error": "In our tests on 54 crystals with direct gaps over 1.2 eV, it missed the refractive index measured below the gap by 3% on average, while Abbe numbers were about a quarter too high, and absorption near the edge was often only half the measured."}, "notes": ["The onsets share the error of HSE06's gap. We have no test on such crystals, and in our tests on other compounds of early transition metals HSE06 was usually wider than the measured gap, mostly an edge of absorption, by 0.4 to 1.0 eV.", "The remaining notes are on the crystal's structure and ground state.", "The gap of a halide in r²SCAN+rVV10 is typically 25 to 35% too narrow, by our tests."], "caution": "Some of these results are doubtful; see the notes after them.", "structure": {"cell": {"a": 15.917, "b": 8.613, "c": 5.535, "beta": 90.62}, "sites": [["K", "2a", 0, 0, 0], ["K", "4f", 0.25, 0.25, 0.5], ["Nb", "2d", 0, 0.5, 0.5], ["Br", "4i", 0.1933, 0, 0.1056], ["Cl", "4i", 0.3813, 0, 0.7495], ["Cl", "8j", 0.0649, 0.3045, 0.7388]], "relaxed_in": "r²SCAN+rVV10", "starting_structure": "a calculated one from the Alexandria database"}, "values": {"refractive_index_at_long_wavelengths": 1.86, "electronic_permittivity": 3.47, "refractive_index_at_589_nm": 2.17, "refractive_index_at_589_nm_by_polarisation": {"along b": 2.11, "at 5° from c": 2.13, "nearly perpendicular to the bc plane": 2.28}, "birefringence_at_long_wavelengths": 0.054, "birefringence_at_589_nm": 0.165, "abbe_number": null, "onset_of_direct_absorption_at_1_per_μm_eV": 2.1, "onset_above_band_gap_eV": 0.21, "onset_of_direct_absorption_at_10_per_μm_eV": 3.33, "direct_absorption_at_589_nm_per_μm": 1.2, "efficiency_of_an_ideal_solar_cell_0.5_μm_thick_by_direct_absorption_percent": 16.0}, "ground_state": {"method": "r²SCAN+rVV10", "program": "dft", "energy_above_hull_meV_per_atom": 72, "magnetic_order": "none"}, "notes_on_the_results": {"notes": ["Every transition is moved up by 0.69 eV, which makes the least direct gap 1.89 eV, as in HSE06. That is also its band gap.", "The transition across r²SCAN+rVV10's least direct gap, at Γ, is forbidden or nearly so: its Kane energy 2|p|²/m is under 0.01 eV. The first transition at that point whose mean Kane energy is 1 eV or more lies 2.77 eV higher.", "The polarisations' onsets lie close together: their spread, from where one reaches 1 per μm to where all do, is 0.03 eV.", "Up to 9 eV, the mean ε₂, smoothed by 0.1 eV, has 6 peaks, of which the lowest in energy and the most prominent are 1.1 at 2.4 eV, 4.6 at 4.4 eV, 2.9 at 7.3 eV and 5.3 at 8.4 eV.", "Light of 589 nm lies above the direct gap, so the index there is the real part of a complex one, which we haven't tested and which can change fast with the wavelength. The mean index doesn't rise from 656 nm to 486, where it is 2.01 and 1.92, so it has no Abbe number.", "Sunlight (AM1.5G) offers 17.3 mA/cm² above the band gap of 1.89 eV, of which a film 500 nm thick on a mirror, with no reflection at its front, absorbs 11.0. With only the radiative loss of a perfect absorber with that gap, a film's efficiency would be 16.0%.", "Spin–orbit coupling, which is left out, narrows the least direct gap by 0.15 eV, and may move the onsets by as much."]}, "run_times": {"this_property": ["HSE06 single point with band energies (12 atoms, 48 k-points, bands at 4 k-points): 23 s on 32 vCPUs (Intel Xeon).", "r²SCAN+rVV10 single point with independent-particle optics (12 atoms, 48 k-points, 24-point k-mesh for the optics, 119 bands, k·p interpolation between the k-points): 61 s on 4 vCPUs (Intel Xeon).", "r²SCAN+rVV10 single point with independent-particle optics (12 atoms, 48 k-points, 1 k-point for the optics, 25 empty bands): 51 s on 4 vCPUs (Intel Xeon).", "Together these used 20 vCPU-minutes."]}}